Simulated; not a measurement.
{"formula": "Ti2Ni3Rh3", "space_group": "Pmmm", "property": "optical response and colour of a metal", "method": {"name": "r²SCAN", "program": "dft", "known_error": "In our tests on 21 metals, its reflectance near 633 nm missed the measured one by 4 percentage points in the median, but by 19 to 28 in copper, TiN and AuAl₂, and in an earlier test by 38 in VN."}, "notes": ["The spectrum is that of independent particles, without local fields or spin–orbit coupling. The free electrons' damping isn't calculated, but taken as 0.1 eV. The transitions between bands are smeared by 0.1 eV, and their lifetimes, which would smooth peaks and dips, are left out.", "A reflectance is a flat surface's at normal incidence, and the colour is that of its mirror reflection in daylight. They and ε are means over polarisations. The film is free-standing and has that mean ε, and the sunlight is AM1.5G. The sphere is far smaller than the wavelength, and a value for a range is a mean over photon energy.", "These are the figures of the magnetic order that is given, and can change much with that order. The plasma energy and colour can be far off if the moments are false.", "The lowest plasmon is taken as the first energy at which ε₁ rises through zero with an ε₂ under 2, or under 5 if that zero is sharp. The strongest peak of energy loss can lie far higher. Over 8 eV ε₁ often grazes zero, so the plasmon can be many eV wide, and another zero could have counted. Its energy hasn't been tested against measurement.", "The remaining notes are on the crystal's structure and ground state.", "r²SCAN can give a metal moments that are too large, or that the real one lacks, and can choose the wrong order."], "values": {"unscreened_plasma_energy_of_free_electrons_eV": 4.04, "least_unscreened_plasma_energy_over_polarisations_eV": 3.42, "polarisation_of_plasmon_and_onset": "along b", "lowest_plasmon_eV": 10.4, "interband_onset_eV": null, "reflectance_percent": {"450 nm": 68, "550 nm": 67, "633 nm": 65, "650 nm": 65}, "permittivity_at_633_nm": {"ε1": 11, "ε2": 52}, "interband_ε2": {"0.5 eV": 34, "0.75 eV": 32, "1 eV": 30, "1.25 eV": 34, "1.5 eV": 40, "2 eV": 51, "3 eV": 26, "5 eV": 7.4}, "colour_CIELAB": {"L*": 85, "a*": -1, "b*": -1, "C*": 1}, "sunlight_absorbed_by_an_opaque_piece_percent": 37, "daylight_through_a_10_nm_film_percent": 7, "width_of_hyperbolic_range_eV": 0.0, "absorption_of_a_small_sphere_in_water_um2_per_um3": {"400 to 700 nm": 6.8, "700 to 1350 nm": 2.3}, "mean_interband_ε2_from_800_to_2500_nm": 33}, "structure": {"cell": {"a": 3.736, "b": 3.808, "c": 7.198}, "sites": [["Ti", "2q", 0, 0, 0.2489], ["Ni", "1e", 0, 0.5, 0], ["Ni", "2t", 0.5, 0.5, 0.2444], ["Rh", "1b", 0.5, 0, 0], ["Rh", "1d", 0.5, 0, 0.5], ["Rh", "1g", 0, 0.5, 0.5]], "relaxed_in": "r²SCAN", "starting_structure": "a calculated one from the Alexandria database"}, "ground_state": {"method": "r²SCAN", "program": "dft", "energy_above_hull_meV_per_atom": 5, "magnetic_order": "ferromagnetic"}, "notes_on_the_results": {"notes": ["The free electrons' plasma energy is 4.04 eV (4.1 along a, 4.5 along b and 3.4 along c). The plasmon is given for light polarised along b, where the crystal conducts best. That polarisation's ε₁ first rises through zero at 0.70 eV, but with an ε₂ of 48 that is too damped to count as a plasmon. The lowest zero that is sharp, or has little loss, is the plasmon at 10.40 eV.", "Up to 8 eV, the mean ε₂ of the transitions between bands has a local peak of 51 at 2.0 eV. For light polarised along b, the ε₂ of the transitions between bands is already over 1 at 0.3 eV, the lowest energy that is looked at, so no onset is given. A clear window, in which it stays under 1 just above the plasmon, is looked for only where the plasmon lies under 5 eV.", "The absorption of a small sphere of it in water has no strong, clear peak between 0.5 and 5 eV, but rises to 65 μm² per μm³ by 5 eV. The sphere's plasmon needs ε₁ near −3.5 and a small ε₂.", "From 2.08 eV to 2.27 eV, ε₁ is negative for one polarisation and positive for another, and that is the widest of several such stretches. But to count as hyperbolic it has to be larger in size than ε₂ in both, and no such range is 0.05 eV wide. Within that stretch it comes nearest at 2.20 eV, where ε is −2.2 + 49i along a, −5.2 + 44i along b and 6.0 + 54i along c."]}, "run_times": {"this_property": ["r²SCAN single point with independent-particle optics (8 atoms, 810 k-points, 405-point k-mesh for the optics, 139 bands, k·p interpolation between the k-points, spin-polarised): 88 s on 16 vCPUs (AMD EPYC)."]}}